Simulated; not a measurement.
{"formula": "Ca5MoN5", "space_group": "Pbcm", "property": "electric field gradients and quadrupole couplings", "method": {"name": "r²SCAN", "program": "dft", "known_error": "In our tests on 74 crystals, none a known magnet or with a U, 83 quadrupole couplings lay typically 10% from the measured ones, but small ones can be far off, and in four salts with nearly degenerate d orbitals Fe's Mössbauer splittings were mostly 1.6 to 3 times too large."}, "notes": ["The gradients are for atoms at rest. Vzz is the tensor's principal value of largest size. A coupling is the size of eQVzz/h, for the isotope's tabulated quadrupole moment Q (Stone, IAEA, INDC(NDS)-0833, 2021). A site's number counts its element's sites in the structure's order.", "The gradients are those of the magnetic state, whose order, uneven filling of the orbitals or slight distortion can give a site a gradient or an asymmetry that the structure's symmetry forbids. Where it makes a site's atoms differ, the largest is given. An NQR line leaves out the hyperfine field of that order, which would split it.", "The remaining notes are on the crystal's structure and ground state.", "r²SCAN can give a metal moments that are too large, or that the real one lacks, and can choose the wrong order."], "caution": "Some of these results are doubtful; see the notes after them.", "structure": {"cell": {"a": 6.061, "b": 17.007, "c": 6.802}, "sites": [["Ca", "4c", 0.0259, 0.25, 0], ["Ca", "4d", 0.1909, 0.0856, 0.25], ["Ca", "4d", 0.4756, 0.7371, 0.25], ["Ca", "8e", 0.2739, 0.5754, 0.0063], ["Mo", "4d", 0.2888, 0.408, 0.25], ["N", "4d", -0.0267, 0.9651, 0.25], ["N", "4d", 0.1394, 0.6664, 0.25], ["N", "4d", 0.4999, 0.4873, 0.25], ["N", "8e", 0.3496, 0.1547, 0.5261]], "relaxed_in": "r²SCAN", "starting_structure": "a guess, made by putting other elements into another crystal's structure, and relaxing or resizing it with learned potentials"}, "values": {"sites": {"Ca1": {"Vzz_1e21_V_per_m2": -5.26, "asymmetry": 0.82, "isotope": "43Ca", "quadrupole_coupling_size_MHz": 5.19, "highest_NQR_line_MHz": 1.03}, "Ca2": {"Vzz_1e21_V_per_m2": 3.24, "asymmetry": 0.84, "isotope": "43Ca", "quadrupole_coupling_size_MHz": 3.2, "highest_NQR_line_MHz": 0.633}, "Ca3": {"Vzz_1e21_V_per_m2": -4.33, "asymmetry": 0.22, "isotope": "43Ca", "quadrupole_coupling_size_MHz": 4.27, "highest_NQR_line_MHz": 0.911}, "Ca4": {"Vzz_1e21_V_per_m2": -4.9, "asymmetry": 0.41, "isotope": "43Ca", "quadrupole_coupling_size_MHz": 4.83, "highest_NQR_line_MHz": 1.02}, "Mo": {"Vzz_1e21_V_per_m2": -8.16, "asymmetry": 0.83, "isotope": "95Mo", "quadrupole_coupling_size_MHz": 4.34, "highest_NQR_line_MHz": 1.18}, "N1": {"Vzz_1e21_V_per_m2": -2.38, "asymmetry": 0.66, "Vzz_axis": "towards a neighbouring Mo", "isotope": "14N", "quadrupole_coupling_size_MHz": 1.18, "highest_NQR_line_MHz": 1.08}, "N2": {"Vzz_1e21_V_per_m2": -0.7, "asymmetry": 0.57, "Vzz_axis": "towards a neighbouring Ca", "isotope": "14N", "quadrupole_coupling_size_MHz": 0.345, "highest_NQR_line_MHz": 0.308}, "N3": {"Vzz_1e21_V_per_m2": 0.98, "asymmetry": 0.78, "Vzz_axis": "along c", "isotope": "14N", "quadrupole_coupling_size_MHz": 0.483, "highest_NQR_line_MHz": 0.456}, "N4": {"Vzz_1e21_V_per_m2": -1.43, "asymmetry": 0.36, "Vzz_axis": "at 41° to its shortest bond (to Mo)", "isotope": "14N", "quadrupole_coupling_size_MHz": 0.708, "highest_NQR_line_MHz": 0.594}}}, "ground_state": {"method": "r²SCAN", "program": "dft", "energy_above_hull_meV_per_atom": 9, "magnetic_order": "ferromagnetic", "kind_of_order_is_decided_in_this_method": false}, "notes_on_the_results": {"notes": ["By Löwdin's projections, N1's p orbital along the axis of Vzz holds 1.40 electrons, and the two across it 1.40 each on average; N3's p orbital along the axis of Vzz holds 1.39 electrons, and the two across it 1.40 each on average; N4's p orbital along the axis of Vzz holds 1.43 electrons, and the two across it 1.40 each on average. These counts move charge from anions to cations, so they compare only between sites with like neighbours, and to about 0.03 electron. In our tests an imbalance of under 0.2 electron followed the gradient poorly.", "At Ca1, Ca2, Ca3, Ca4 and Mo, a coarser mesh of k-points may change the gradient by up to a quarter, or by 0.04 × 10²¹ V/m² where it is small.", "Where the asymmetry is near 1, Vzz's sign and axis say little.", "The remaining notes are on the crystal's structure and ground state.", "The magnetic order is undecided, since a rougher run with opposed spins, which are slight within the atomic spheres, ended near or below parallel spins and wasn't followed up.", "The ground state's bands, in r²SCAN, touch or overlap only slightly, and that functional can close a real gap."]}, "run_times": {"this_property": ["r²SCAN single point with electric field gradients, 2 runs (44 atoms, spin-polarised): 95 s (80 k-points) and 2.4 min (168 k-points) on 16 vCPUs (AMD EPYC).", "r²SCAN single point (44 atoms, 120 k-points, spin-polarised): 3.3 min on 16 vCPUs (AMD EPYC).", "Together these used 2.0 vCPU-hours."]}}